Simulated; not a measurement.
{"title": "Rh dissolved in Ag", "series": ["Guests in Ag, on the host's site", "Rh in elemental metals, on the host's site"], "method": "Plane-wave PAW DFT in our DFT code, in a neutral periodic cell of the ideal crystal, of fixed size, at 0 K, with no zero-point energy or spin–orbit coupling. The learned potential PET-MAD-S 1.6 proposed starting structures, and gives none of the values. r²SCAN relaxed them with quicker settings: a 2×2×2 k-mesh, a smearing of 0.2 eV, coarser grids, larger cores for a host's late metals, and plane waves that fade out around 390 eV. r²SCAN's energies are single points at those structures, on a 6×6×6 mesh (interpolated from a coarser one) with that cutoff at 450 eV and a search for lower electronic and magnetic states, and are extrapolated from a smearing of 0.1 eV to none. PBEsol, RPBE and optB86b-vdW gave single points on the coarse mesh, with spin only where r²SCAN has moments and with those structures stretched to each one's own lattice, and take r²SCAN's correction for the mesh.", "definitions": "A solution energy is that of putting one guest atom in the crystal, and is positive where that costs energy. The guest comes from face-centred cubic Rh. A removed host atom joins the host. A relaxation volume is by how much the defect would swell a free crystal, from the cell's pressure. The strain energy is roughly what that swelling would take off the solution energy, and hasn't been taken off. A route's highest saddle includes the making of any vacancy, and so is its activation energy in equilibrium, along its easiest direction. Routes and sites that aren't listed aren't compared, and may be lower.", "known_errors": "These solution energies haven't been checked against measurements. In metals, solutes' activation energies by vacancies were on average 6% off the measured ones, and their differences 74%. That misses our mark for the differences. In tests, a final mesh 1.6 times as dense moved 9 solution energies by 0.03 eV on average (0.9% of their size, and 0.06 eV at most). Cells of twice the size moved 15 solution energies by 0.05 eV on average (1.4% of their size, and 0.19 eV at most). VASP in our DFT code's place moved 9 solution energies by 0.01 eV on average (0.3% of their size, and 0.03 eV at most).", "host": {"name": "Ag", "structure": "face-centred cubic", "space_group": "Fm-3m (225)", "r²SCAN lattice constants, Å": [4.105, 4.105, 4.105], "r²SCAN bulk modulus, GPa": 104, "supercell": "108 sites, at least 12.31 Å from their images"}, "sites": {"on the Ag site": {"solution energy, eV": {"r²SCAN": 0.58, "PBEsol": 0.6, "RPBE": 0.58, "optB86b-vdW": 0.57}, "agreement": "r²SCAN, PBEsol, RPBE and optB86b-vdW put it from 0.57 to 0.60 eV, a spread of 5% of r²SCAN's value.", "in r²SCAN": {"guest's nearest atoms' distances, Å": {"Ag": [2.87, 2.87, 2.87, 2.87, 2.87, 2.87, 2.87, 2.87, 2.87, 2.87, 2.87, 2.87]}, "guest's Bader charge, e": -0.23, "guest's Bader volume, Å³": 17.8, "guest's moment, μB": 0.0, "relaxation volume, Å³": -4.7, "those distances in the perfect crystal, Å": {"Ag": [2.9, 2.9, 2.9, 2.9, 2.9, 2.9, 2.9, 2.9, 2.9, 2.9, 2.9, 2.9]}, "guest's distance from the site, Å": 0.0, "largest move of a host atom, Å": 0.03, "strain energy of the fixed cell, eV": 0.0, "atoms around the guest (x y z from it, Å)": "Ag 0.00 2.03 -2.03; Ag -2.03 2.03 0.00; Ag -2.03 0.00 -2.03; Ag -2.03 -2.03 0.00; Ag 2.03 0.00 -2.03; Ag -2.03 0.00 2.03; Ag 2.03 2.03 0.00; Ag 0.00 2.03 2.03; Ag 2.03 0.00 2.03; Ag 0.00 -2.03 -2.03; Ag 2.03 -2.03 0.00; Ag 0.00 -2.03 2.03"}}}, "compared": {"each route's highest saddle over the guest on its lowest site, eV": {"by vacancies": {"r²SCAN": 2.1, "PBEsol": 2.29, "RPBE": 1.84, "optB86b-vdW": 2.2}}}, "run_times": ["r²SCAN relaxation of the perfect supercell, in our DFT code (108 atoms): 87 s on 16 vCPUs (AMD EPYC).", "r²SCAN single points at the full cutoff, on the fine mesh with a search for lower electronic states, and on the coarse mesh, in our DFT code, 2 runs (108 atoms): 44 to 50 s each on one H100.", "single points in PBEsol, RPBE, optB86b-vdW, in our DFT code, 2 runs (108 atoms): 10 to 12 s each on one H100.", "relaxations of a reference crystal or molecule in each functional, in our DFT code, 4 runs (1 atoms): 6 to 16 s each on 8 vCPUs (AMD EPYC, Intel Xeon).", "a search for single sites' forms with the learned potential PET-MAD-S 1.6, which only proposes structures (108 atoms): 85 s on 4 vCPUs (AMD EPYC).", "r²SCAN relaxations of one site, in our DFT code (108 atoms): 278 s on 8 vCPUs (AMD EPYC 9755)."]}